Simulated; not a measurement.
{"formula": "KPaVO4", "space_group": "Imma", "property": "refractive index and optical absorption", "method": {"name": "r²SCAN+U by independent particles, moved to HSE06's gap, without excitons, local fields, phonons or spin–orbit coupling", "program": "dft", "known_error": "We have no test on magnets, and in our tests on 54 other crystals with direct gaps over 1.2 eV, it missed the refractive index measured below the gap by 3% on average."}, "notes": ["In a magnet one shift for all transitions is crude, and those within an ion's own shell, which colour many such crystals, are missing. If p, d or f levels of Pa form a band edge, spin–orbit coupling mixes them, which can brighten a weak or forbidden transition, though not one that parity forbids. r²SCAN+U misplaces the f levels of Pa, so the transitions from or to them are unreliable.", "Spin–orbit coupling, which is left out, narrows the band gap by an estimated 0.10 eV, and may move the onsets by as much.", "The onsets share the error of HSE06's gap. In our tests on seven magnetic oxides of Ti or V, HSE06's gap was 0.9 to 2.2 eV wider than the measured one.", "Coordinates of k are in the reciprocal axes of the conventional cell.", "The remaining notes are on the crystal's structure and ground state.", "Few compounds of Pa have been made, so a missing competing phase is likelier than usual.", "In our tests on oxides, the gap in r²SCAN with a U missed measured ones by 0.5 eV on average, and was about as often too wide as too narrow.", "With spin–orbit coupling a gap in r²SCAN+U is usually too narrow, so it needn't be nearer the real one than the gap without.", "r²SCAN+U can choose the wrong magnetic order, or give one to a crystal that really has none."], "structure": {"cell": {"a": 6.942, "b": 7.257, "c": 8.787}, "sites": [["K", "4e", 0, 0.25, 0.6273], ["Pa", "4a", 0, 0, 0], ["V", "4c", 0.25, 0.25, 0.25], ["O", "8h", 0, 0.0587, 0.234], ["O", "8i", 0.1911, 0.25, 0.005]], "relaxed_in": "r²SCAN+U (U = 1 eV on V)", "starting_structure": "a calculated one from the Alexandria database"}, "values": {"refractive_index_at_long_wavelengths": 1.96, "electronic_permittivity": 3.86, "refractive_index_at_589_nm": 2.05, "refractive_index_at_589_nm_by_polarisation": {"along a": 1.94, "along b": 2.11, "along c": 2.11}, "birefringence_at_long_wavelengths": 0.142, "birefringence_at_589_nm": 0.171, "abbe_number": null, "onset_of_direct_absorption_at_1_per_μm_eV": 2.73, "onset_above_band_gap_eV": 0.06, "onset_of_direct_absorption_at_10_per_μm_eV": 2.85, "direct_absorption_at_589_nm_per_μm": 0, "efficiency_of_an_ideal_solar_cell_0.5_μm_thick_by_direct_absorption_percent": 8.3}, "ground_state": {"method": "r²SCAN+U", "program": "dft", "energy_above_hull_meV_per_atom": 157, "magnetic_order": "antiferromagnetic"}, "notes_on_the_results": {"notes": ["Every transition is moved up by 1.28 eV, which makes the least direct gap 2.67 eV, as in HSE06. That is also its band gap.", "The transition across r²SCAN+U's least direct gap, at the zone-boundary point k = (0, 0, 1), is forbidden or nearly so: its Kane energy 2|p|²/m is under 0.01 eV. No transition at that point up to 3.0 eV higher has a mean Kane energy of 1 eV.", "The polarisations' onsets lie close together: their spread, from where one reaches 1 per μm to where all do, is 0.04 eV.", "Up to 10 eV, the mean ε₂, smoothed by 0.1 eV, has 6 peaks, of which the lowest in energy and the most prominent are 1.7 at 3.0 eV, 1.7 at 4.7 eV, 4.5 at 8.6 eV and 5.5 at 9.3 eV.", "The mean index rises by 0.1296 from 656 to 486 nm, for an Abbe number of 8.1, which doesn't count, since the crystal absorbs at or near those wavelengths.", "Sunlight (AM1.5G) offers 4.3 mA/cm² above the band gap of 2.67 eV, of which a film 500 nm thick on a mirror, with no reflection at its front, absorbs 3.8. With only the radiative loss of a perfect absorber with that gap, a film's efficiency would be 8.3%."]}, "run_times": {"this_property": ["HSE06 single point with band energies (14 atoms, 3×3×3 k-mesh, bands at 4 k-points, spin-polarised): 3.0 min on 16 vCPUs (Intel Xeon).", "r²SCAN+U single point with independent-particle optics, 2 runs (14 atoms, 192 k-points, spin-polarised): 39 s (1 k-point for the optics, 53 empty bands) and 26 min (80 empty bands, k·p interpolation between the k-points) on 16 vCPUs (Intel Xeon).", "Together these used 8.0 vCPU-hours."]}}